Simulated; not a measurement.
{"formula": "Ac3NiGa2O9", "space_group": "P-3m1", "property": "band gap", "method": {"name": "HSE06, without phonons or spin–orbit coupling", "program": "The DFT code, with its own PAW data", "known_error": "In our tests on 44 magnetic insulators of 3d metals, HSE06 missed the measured gap, mostly an edge of absorption, by 0.7 eV on average, and was usually too wide."}, "notes": ["HSE06 can hold up moments and open a false gap in a compound that is really a metal, as many with one d electron or a mixed valence are.", "HSE06 with spin–orbit coupling isn't set up here for magnets.", "Spin–orbit coupling, which is left out, may change this gap.", "The remaining notes are on the crystal's structure and ground state.", "r²SCAN+U can choose the wrong magnetic order, or give one to a crystal that really has none."], "caution": "The crystal's structure or ground state is in some doubt; see the notes after the results.", "values": {"band_gap_eV": 0.23, "gap_type": null, "least_direct_gap_eV": null, "band_gap_with_spin_orbit_eV": null, "sizes_of_the_largest_moments_within_atomic_spheres_μB": {"Ni": 1.1}}, "structure": {"cell": {"a": 5.559, "c": 6.824}, "sites": [["Ni", "1a", 0, 0, 0], ["Ga", "2d", "1/3", "2/3", 0.3361], ["Ac", "1b", 0, 0, 0.5], ["Ac", "2d", "1/3", "2/3", 0.839], ["O", "3f", 0.5, 0, 0.5], ["O", "6i", 0.1674, 0.8326, 0.1663]], "relaxed_in": "r²SCAN+U (U = 2.4 eV on Ni)", "starting_structure": "a calculated one from the Alexandria database"}, "ground_state": {"method": "r²SCAN+U", "program": "dft", "energy_above_hull_meV_per_atom": 20, "band_gap_eV": 0.0, "band_gap_with_spin_orbit_eV": 0.0, "magnetic_order": "ferromagnetic"}, "notes_on_the_results": {"notes": ["By itself the majority spin has a gap of 0.23 eV, and the minority spin one of 3.99.", "The band edges were sought over the whole zone, but the least direct gap wasn't.", "HSE06's state is the lowest that the DFT code found in a search among other orbitals, spin states and valences, in the ground state's cell and magnetic order.", "It lies 4.7 meV per atom below the state that HSE06 reaches without a search, which has no gap.", "Its orbitals appear to be complex ones, which carry currents even without spin–orbit coupling, since the DFT code gave up the symmetry between k and −k for them.", "Exact exchange can favour those in a structure that is held symmetric, whereas a distortion might favour real orbitals, with another gap.", "The search can miss a lower state, and doesn't try orders of the charges or orbitals that need a larger cell.", "The gap is from a k-mesh of 100 points, and changes by under 1% on one of 294.", "The remaining notes are on the crystal's structure and ground state.", "The Ni ions lie on a symmetry axis and, by a rough count from the net moment, may have their d level partly filled, and no run started from a Jahn–Teller distortion that alternates from ion to ion. So r²SCAN+U could have missed a gap that needs such a distortion, or an order of the orbitals or charges.", "The ground state's Fermi level lies about 0.5 eV below a gap of about 2.0 eV, with 1 hole between them for every 15 atoms.", "The crystal comes out as a metal with its U, which suits insulators: a U favours moments, and an order of charges or orbitals that would open a gap can be missed."]}, "run_times": {"this_property": ["HSE06 single point (15 atoms, 100 k-points, spin-polarised): 1.8 min on 16 vCPUs (Intel Xeon).", "HSE06 search for a lower state of the electrons (15 atoms, 100 k-points, spin-polarised): 48 min on 16 vCPUs (Intel Xeon).", "HSE06 single point with a search for the band edges (15 atoms, 100 k-points, spin-polarised): 8.4 min on 16 vCPUs (Intel Xeon).", "HSE06 single point with a search for the band edges, on a denser k-mesh (15 atoms, 294 k-points, spin-polarised): 14 min on 16 vCPUs (Intel Xeon).", "Together these used 19 vCPU-hours."]}}